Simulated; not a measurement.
{"formula": "ZrMo2O8", "space_group": "P-3m1", "property": "phonon spectrum", "method": {"name": "harmonic phonons by finite displacements in r²SCAN+rVV10", "program": "Our DFT code for the forces and phonopy 4.13 for the interpolation, with our own scripts for the force constants and sums", "known_error": "In our tests of r²SCAN, 11 of 136 crystals with a measured structure had an imaginary mode, and in 7 crystals whose lowest mode was at 20i to 73i cm⁻¹, VASP's lay within 9 cm⁻¹ of it."}, "notes": ["The force constants are from frozen waves at 4 distinct wavevectors, on a superlattice that is at least 11 Å across.", "The LO–TO splitting is from Born charges and ε∞ found by perturbation theory in our DFT code with r²SCAN.", "The zone's boundary is listed only where a wave doubles the cell.", "A negative frequency is an imaginary one.", "The remaining notes are on the crystal's structure and ground state.", "In a wide-gap oxide of Ti, V, Nb, Ta, Mo or W, the gap in r²SCAN+rVV10 is typically 0 to 15% below the measured edge of absorption, by our tests."], "caution": "Some of these results are doubtful; see the notes after them.", "structure": {"cell": {"a": 5.922, "c": 5.526}, "sites": [["Zr", "1a", 0, 0, 0], ["Mo", "2d", "1/3", "2/3", 0.3111], ["O", "2d", "1/3", "2/3", 0.6188], ["O", "6i", 0.1677, 0.8323, 0.2109]], "relaxed_in": "r²SCAN+rVV10", "starting_structure": "a calculated one from the Materials Project"}, "values": {"has_imaginary_modes": true, "most_imaginary_frequency_cm-1": -15, "most_imaginary_at": "L", "highest_frequency_cm-1": 1021, "optical_frequencies_at_gamma_cm-1": [19, 19, 105, 138, 138, 165, 166, 166, 172, 216, 216, 238, 289, 289, 310, 324, 324, 344, 350, 350, 363, 363, 752, 752, 766, 766, 887, 958, 1002, 1017], "frequencies_at_zone_boundary_cm-1": {"L": [-15, 60, 68, 85, 118, 132, 133, 151, 158, 172, 188, 208, 221, 223, 254, 257, 269, 289, 289, 306, 329, 348, 357, 372, 375, 752, 763, 773, 899, 906, 999, 1007, 1010], "A": [37, 54, 54, 64, 64, 106, 129, 129, 154, 165, 165, 165, 229, 229, 237, 266, 266, 305, 305, 332, 357, 357, 374, 374, 374, 752, 752, 765, 765, 941, 996, 1016, 1018], "M": [47, 64, 65, 92, 95, 113, 142, 154, 173, 177, 180, 215, 225, 228, 253, 263, 270, 291, 300, 332, 332, 337, 346, 373, 389, 754, 756, 770, 911, 923, 996, 996, 1021]}, "dispersion_cm-1": {"(ζ, 0, 0)": {"ζ = 0": [0, 0, 0, 19, 19, 105, 138, 140, 165, 166, 166, 172, 216, 238, 283, 289, 298, 310, 324, 324, 344, 350, 363, 363, 375, 752, 766, 766, 887, 958, 982, 1002, 1017], "ζ = 1/8*": [-14, 13, 37, 38, 54, 105, 142, 143, 162, 163, 170, 174, 217, 235, 280, 286, 303, 306, 321, 325, 339, 346, 354, 365, 383, 753, 764, 766, 890, 953, 985, 1002, 1018], "ζ = 1/4*": [17, 38, 57, 72, 86, 101, 148, 152, 159, 162, 170, 190, 220, 231, 271, 280, 290, 312, 314, 324, 332, 340, 347, 369, 388, 754, 759, 768, 896, 942, 990, 1001, 1019], "ζ = 1/2": [47, 64, 65, 92, 95, 113, 142, 154, 173, 177, 180, 215, 225, 228, 253, 263, 270, 291, 300, 332, 332, 337, 346, 373, 389, 754, 756, 770, 911, 923, 996, 996, 1021]}, "(ζ, ζ, 0)": {"ζ = 0": [0, 0, 0, 19, 19, 105, 138, 140, 165, 166, 166, 172, 216, 238, 283, 289, 298, 310, 324, 324, 344, 350, 363, 363, 375, 752, 766, 766, 887, 958, 982, 1002, 1017], "ζ = 1/24*": [-13, 10, 11, 33, 35, 105, 140, 141, 163, 165, 169, 171, 216, 237, 282, 288, 300, 308, 323, 324, 343, 348, 359, 363, 379, 752, 765, 766, 888, 956, 983, 1002, 1017], "ζ = 1/3*": [51, 82, 82, 93, 93, 114, 156, 156, 161, 171, 211, 211, 228, 241, 241, 258, 275, 275, 298, 314, 329, 329, 366, 366, 398, 753, 760, 760, 917, 917, 997, 997, 1021], "ζ = 1/2": [47, 64, 65, 92, 95, 113, 142, 154, 173, 177, 180, 215, 225, 228, 253, 263, 270, 291, 300, 332, 332, 337, 346, 373, 389, 754, 756, 770, 911, 923, 996, 996, 1021]}, "(0, 0, ζ)": {"ζ = 0": [0, 0, 0, 19, 19, 105, 138, 138, 165, 166, 166, 172, 216, 216, 244, 289, 289, 324, 324, 344, 350, 350, 363, 363, 367, 752, 752, 766, 766, 958, 984, 1017, 1017], "ζ = 1/12*": [-10, -10, 8, 29, 29, 105, 138, 138, 165, 165, 165, 171, 217, 217, 243, 286, 286, 324, 324, 343, 350, 350, 364, 364, 367, 752, 752, 766, 766, 957, 985, 1017, 1017], "ζ = 1/4*": [24, 26, 26, 53, 53, 106, 137, 137, 162, 162, 164, 165, 224, 224, 240, 275, 275, 317, 317, 337, 352, 352, 370, 370, 371, 752, 752, 766, 766, 949, 991, 1016, 1018], "ζ = 1/2": [37, 54, 54, 64, 64, 106, 129, 129, 154, 165, 165, 165, 229, 229, 237, 266, 266, 305, 305, 332, 357, 357, 374, 374, 374, 752, 752, 765, 765, 941, 996, 1016, 1018]}}, "density_of_states": {"bin_width_cm-1": 100, "percent_of_modes": [13, 21, 20, 21, 0, 0, 0, 9, 2, 7, 6], "percent_imaginary": 1.0}, "mean_frequency_cm-1": null, "zero_point_energy_meV_per_atom": null, "vibrational_entropy_J_per_K_mol_atoms": null, "isochoric_heat_capacity_J_per_K_mol_atoms": null}, "ground_state": {"method": "r²SCAN+rVV10", "program": "our DFT code", "energy_above_hull_meV_per_atom": 33, "magnetic_order": "none"}, "notes_on_the_results": {"notes": ["There are imaginary modes at 1 of the 4 wavevectors that were calculated. The lowest calculated mode is 15i cm⁻¹ at L. It has 50% of its kinetic energy on O, 28% on Zr and 23% on Mo. O moves furthest. So the crystal would probably distort at 0 K, unless zero-point motion prevents it. Heat can make such a structure stable, which harmonic phonons can't show. The interpolation between the waves goes down to 28i cm⁻¹, which may be its own error.", "The optical frequencies at Γ are without the shift of the longitudinal modes, which takes none above the highest.", "The sums over the modes don't count as values, since they need every mode to be real. With every imaginary mode, which is 1.0% of all, taken as a real one of the same size, the sums over the zone give a mean frequency of 379 cm⁻¹, a zero-point energy of 70.4 meV per atom, and at 298 K an entropy of 23.1 and a heat capacity of 18.6 J/(K·mol of atoms). The lowest gap in the spectrum runs from 398 to 751 cm⁻¹.", "The dispersion's lines are in the reciprocal axes of the conventional cell, and run from Γ up to the wave that doubles the primitive cell. A point with * is interpolated, which is least sure for the lowest branches, and can make a real mode imaginary. At ζ = 0 the longitudinal modes have their shift for that direction. Here the interpolation may well make the lowest modes too soft.", "The remaining notes are on the crystal's structure and ground state.", "The crystal lies 33 meV per atom above another structure of this formula, a measured one (COD 1540280) in space group C2/c."]}, "run_times": {"this_property": ["Our DFT code, r²SCAN+rVV10 single point, 11 runs (11 atoms, 4×4×4 k-mesh): 7 to 13 s each on 4 vCPUs (AMD EPYC), summing to 2.1 min.", "Our DFT code, r²SCAN+rVV10 single point, 27 runs (22 atoms, 32 k-points): 7 to 13 s each on 16 vCPUs, summing to 4.4 min.", "Our DFT code, r²SCAN DFPT permittivity and Born charges with their ground state (11 atoms, 4×4×4 k-mesh, further k-points of its own for the field's response): 8 s on 16 vCPUs (Intel Xeon).", "phonopy, phonon spectrum and thermal properties from given force constants (11 atoms): 4 s on 4 vCPUs (AMD EPYC).", "phonopy, phonon density of states from given force constants (11 atoms): 2 s on 4 vCPUs (AMD EPYC).", "phonopy, phonon dispersion from given force constants (11 atoms): 2 s on 4 vCPUs (AMD EPYC).", "Together these used 81 vCPU-minutes."]}}